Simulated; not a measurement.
{"formula": "Am6TeO12", "space_group": "R-3", "property": "magnetic ground state among collinear orders", "method": {"name": "r²SCAN", "program": "dft", "known_error": "On compounds of Ce, Yb and the actinides in our tests, it told rightly whether a magnet has a net moment or is an antiferromagnet in 29 of 41, and gave moments to 30 of 43 that have no magnetic order."}, "notes": ["The moments are spins alone, and a site's is that within a sphere whose radius is about 0.4 of its atom's shortest bond.", "A label such as O1 counts that element's sites, in the structure's order.", "The values with spin–orbit coupling rest on a further run, with no atom moved and the spins started along c. All the others leave it out.", "Nearly all the compounds of Am from which the hull is built are copies of like elements' compounds, so a missing competing phase is likelier than usual.", "A partly filled 5f shell has several states in r²SCAN, and a calculation can end in one that is up to 0.1 eV per atom above the lowest, with another gap and another ranking of the magnetic orders. In our tests against measurement, r²SCAN bound trivalent americium too weakly, by about 0.8 eV for each Am atom, and tetravalent by 0.4. So it can make americium divalent where it really isn't.", "The moments on americium are the spins alone, without the orbital moment. In trivalent americium, the usual kind, the orbital moment cancels the spin, so americium may really have no moment.", "r²SCAN puts the filled 5f levels of americium too high and the empty ones too low, so the real gap may be much wider than r²SCAN's, as it was by 1.5 to 2 eV in our tests of three dioxides.", "The ground state's two gaps alone don't show whether spin–orbit coupling has inverted the bands."], "caution": "Some of these results are doubtful; see the notes after them.", "values": {"magnetic_order": "ferromagnetic", "kind_of_order_is_decided_in_this_method": true, "net_moment_μB_per_formula_unit": 36.0, "magnetisation_T": 1.48, "site_moments_μB": {"Am": 5.32, "O1": -0.09}, "with_spin_orbit": {"sizes_of_spin_moments_μB": {"Am": 5.13}, "net_spin_moment_μB_per_formula_unit": 35.01}, "without_it_on_the_same_k_points": {"sizes_of_spin_moments_μB": {"Am": 5.32}, "net_spin_moment_μB_per_formula_unit": 36.0}, "list_of_orders": [{"order": "parallel spins", "energy_meV_per_magnetic_atom": 0}, {"order": "spins opposed in none of the Am–Am pairs at 3.68 Å and 2/3 at 3.75 Å", "energy_meV_per_magnetic_atom": 12.0}, {"order": "spins opposed in 1/3 of the Am–Am pairs at 3.68 Å and 2/9 at 3.75 Å", "energy_meV_per_magnetic_atom": 13.8}, {"order": "spins opposed in none of the Am–Am pairs at 3.68 Å and 4/9 at 3.75 Å", "energy_meV_per_magnetic_atom": 16.5}, {"order": "spins opposed in all of the Am–Am pairs at 3.68 Å and 1/3 at 3.75 Å", "energy_meV_per_magnetic_atom": 28}]}, "structure": {"cell": {"a": 10.043, "c": 9.704}, "sites": [["Am", "18f", 0.0469, 0.2562, 0.6508], ["Te", "3a", 0, 0, 0], ["O", "18f", 0.032, 0.2265, 0.4019], ["O", "18f", 0.0433, 0.1824, 0.8921]], "relaxed_in": "r²SCAN", "starting_structure": "a guess, made by putting other elements into another crystal's structure, with its cell estimated from like compounds, by learned potentials and a fit to DFT's volumes"}, "ground_state": {"method": "r²SCAN", "program": "dft", "energy_above_hull_meV_per_atom": 35}, "notes_on_the_results": {"notes": ["By their coarse meshes of k-points, the list's energies can be several meV off.", "This is the lowest state found from ten collinear starts. The list's distances and energies, per Am, are from rougher runs with fewer k-points, on the structure relaxed from parallel spins. With the two compared states relaxed and with the full k-points, the best other state lies 11.4 meV per Am higher. The list leaves out further states, from +23 up."]}}